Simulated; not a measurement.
{"formula": "Sc3AlO6", "space_group": "R-3", "property": "Seebeck coefficient against doping and temperature", "of": {"carriers": "holes"}, "method": {"name": "Boltzmann equation at a constant relaxation time, on HSE06's bands with spin–orbit coupling, as our own script fitted them to its levels and r²SCAN's", "program": "The DFT code and BoltzTraP2 26.3.1"}, "notes": ["BoltzTraP2 interpolated the bands from 204 k-points that symmetry leaves distinct, and misses further points near the edges by about 2 meV.", "Each mass is that of one parabolic band with as many holes and the same conductivity or Seebeck coefficient.", "The values without an axis are for grains of all orientations side by side.", "While one sign of carrier conducts, the coefficient depends on how the relaxation time changes with energy, and not on its length. The second set of values has scattering in proportion to the density of states, which in doped crystals missed measurements by more, nearly always falling short, and sometimes had the wrong sign.", "Doping only moves the Fermi level in the static crystal's bands, which is crude at 10²¹ per cm³. Phonon drag and polarons are left out, and whether the crystal can be so doped or so heated isn't calculated.", "The remaining notes are on the crystal's structure and ground state.", "The gap in r²SCAN is typically 20 to 30% too narrow, by our tests."], "caution": "Some of these results are doubtful; see the notes after them.", "structure": {"cell": {"a": 8.681, "c": 10.098}, "sites": [["Sc", "18f", 0.0423, 0.2679, 0.205], ["Al", "3a", 0, 0, 0], ["Al", "3b", 0, 0, 0.5], ["O", "18f", 0.0269, 0.1846, 0.8843], ["O", "18f", 0.0263, 0.202, 0.4011]], "relaxed_in": "r²SCAN", "starting_structure": "a calculated one from the Alexandria database"}, "values": {"net_doping_per_cm3": [1e+18, 1e+19, 1e+20, 1e+21], "seebeck_coefficient_microvolt_per_K": {"300 K": [744, 545, 348, 161], "600 K": [806, 608, 410, 212], "900 K": [842, 644, 446, 248]}, "seebeck_coefficient_with_scattering_by_density_of_states_microvolt_per_K": {"300 K": [674, 476, 281, 112], "600 K": [772, 574, 376, 186], "900 K": [817, 618, 420, 225]}, "seebeck_coefficient_by_axis_microvolt_per_K": {"a": {"300 K": [745, 547, 350, 163], "600 K": [816, 617, 419, 223], "900 K": [853, 655, 456, 259]}, "c": {"300 K": [742, 544, 347, 158], "600 K": [794, 596, 397, 197], "900 K": [825, 627, 428, 230]}}, "conductivity_over_relaxation_time_1e18_per_ohm_m_s": {"300 K": [0.01, 0.1, 1.0, 9.1], "600 K": [0.007, 0.07, 0.7, 6.5], "900 K": [0.0054, 0.054, 0.53, 5.1]}, "conductivity_over_relaxation_time_by_axis_1e18_per_ohm_m_s": {"a": {"300 K": [0.0086, 0.086, 0.85, 7.6], "600 K": [0.0061, 0.061, 0.61, 5.7], "900 K": [0.0049, 0.049, 0.49, 4.7]}, "c": {"300 K": [0.014, 0.14, 1.3, 12], "600 K": [0.0089, 0.088, 0.88, 8.0], "900 K": [0.0063, 0.063, 0.62, 5.8]}}, "fermi_level_below_the_valence_band_top_eV": {"300 K": [-0.16, -0.1, -0.04, 0.03], "600 K": [-0.38, -0.26, -0.14, -0.02], "900 K": [-0.62, -0.44, -0.26, -0.08]}, "conductivity_mass_in_electron_masses": {"300 K": [2.8, 2.8, 2.8, 3.1], "600 K": [4.0, 4.0, 4.0, 4.3], "900 K": [5.2, 5.3, 5.3, 5.6]}, "seebeck_mass_in_electron_masses": {"300 K": [6.9, 6.9, 6.9, 6.8], "600 K": [5.6, 5.6, 5.6, 5.3], "900 K": [5.0, 5.0, 4.9, 4.8]}, "highest_power_factor_over_relaxation_time_1e10_W_per_m_K2_s": {"300 K": 24, "600 K": 29, "900 K": 31}, "doping_at_that_power_factor_per_cm3": {"300 K": 9e+20, "600 K": 1e+21, "900 K": 1e+21}, "seebeck_coefficient_at_that_power_factor_microvolt_per_K": {"300 K": 173, "600 K": 212, "900 K": 248}, "gap_of_these_bands_eV": 6.29}, "ground_state": {"method": "r²SCAN", "program": "dft", "energy_above_hull_meV_per_atom": 0, "magnetic_order": "none"}, "notes_on_the_results": {"notes": ["The bands are r²SCAN's, corrected by a fit to HSE06's own levels at 36 k-points. Near the edges the fit misses a point that is left out of it by about 2 meV, on average.", "The bands have a gap of 6.29 eV, against a gap of 4.98 eV in r²SCAN with spin–orbit coupling.", "Within 0.3 eV of their top, the valence bands have maxima at the zone-boundary point k = (0.5, 0.5, 0) (3 valleys), at Γ (one valley, 0.04 eV lower), at Γ (one valley, 0.06 eV lower), at a point near k = (0.87, −0.72, 0.18) (6 valleys, 0.15 eV lower) and further off at other points. Here k is in the reciprocal axes of the conventional cell. Valleys with a barrier of under 15 meV between them count as one.", "The highest power factor is sought among the dopings of 10¹⁷ to 10²¹ per cm³ that give the coefficient the carriers' own sign, and leave the Fermi level within 0.5 eV of the gap. At 600 and 900 K it is still rising at one of those limits."], "on_the_method": {"known_error": "In our only tests with gaps over 1 eV in r²SCAN, on three oxides and TiCoSb, whose gaps reach 2.2 eV, it fell short of all 14 measured coefficients, typically by a third."}}, "run_times": {"this_property": ["r²SCAN+SOC single point with band energies, 6 runs (20 atoms, 54 k-points): from 12 s (bands at 6 k-points) to 29 s (bands at 65 k-points) on 16 vCPUs (AMD EPYC), summing to 2.2 min.", "Gaussian-process model of a hybrid's correction to the bands, 3 runs: 2 s each on 4 vCPUs (AMD EPYC), summing to 6 s.", "HSE06+SOC single point with band energies, 3 runs (20 atoms, 3×3×3 k-mesh, light settings): from 2.0 min (bands at 9 k-points) to 2.8 min (bands at 12 k-points) on 16 vCPUs (AMD EPYC), summing to 7.1 min.", "BoltzTraP2, band interpolation and Boltzmann transport (20 atoms, 22 bands, 204 irreducible k-points): 4 s on 4 vCPUs (AMD EPYC).", "BoltzTraP2, band interpolation and search for valleys (20 atoms, 22 bands, 204 irreducible k-points): 1 s on 4 vCPUs (AMD EPYC).", "Together these used 2.5 vCPU-hours."]}}